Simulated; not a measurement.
{"formula": "CsSnSe3", "space_group": "P-1", "property": "point defect", "of": {"defect": "N on Se's site", "site": ["Se", "2i", 0.1851, 0.6228, 0.6148]}, "method": {"name": "r²SCAN+rVV10 supercell at one k-point, searched from several starting structures in PBEsol, corrected for its size, and set against HSE06's band edges", "program": "VASP 6.6.1, with our DFT code for the band edges and the permittivity, and pydefect 0.10.1 for the correction", "known_error": "Twenty-four acceptors' levels were 0.26 eV from measured ones on average, and mostly too deep; formation energies were 0.5 eV off for Schottky and Frenkel pairs, nearly all in halides, and a like calculation of neutral oxygen vacancies was 0.8 eV off."}, "notes": ["Charges from +3 to −1 were calculated, in a supercell of 50 atoms whose images lie 12.0 Å apart. There, at one mean-value k-point, away from Γ, VASP relaxed 18 defect structures with PBEsol, and then, with r²SCAN+rVV10, the best at each charge that the defect held. A relaxation stops, often at its first step in the second functional, once it is predicted to gain under 4 meV more in the first or 8 meV in the second, and that gain is counted. One that runs out of steps may have up to 50 meV left. The size correction (after Kumagai and Oba) uses a static permittivity of 6.0 to 12.9 by axis. Of three sites it is on the one that is lowest at a charge of −1, by 0.06 and 0.26 eV in PBEsol. Its other charges were started only there, and on another site its levels may differ.", "N₂ is taken as no richer than at 1000 K and 1 bar, and all else is at 0 K.", "Only the nearest neighbours are listed, so longer bonds may be left out.", "The remaining notes are on the crystal's structure and ground state.", "The gap in r²SCAN+rVV10 is typically 20 to 30% too narrow, by our tests."], "caution": "Some of these results are doubtful; see the notes after them.", "values": {"host_band_gap_eV": 1.89, "stable_charges": null, "transition_levels": [{"charges": "+2/+1", "above_valence_band_eV": null, "below_conduction_band_eV": null}, {"charges": "+1/0", "above_valence_band_eV": null, "below_conduction_band_eV": null}, {"charges": "0/-1", "above_valence_band_eV": 1.51, "below_conduction_band_eV": 0.39}], "formation_energy_with_fermi_level_at_valence_band_top_eV": {"+3": 2.92, "+2": 2.57, "+1": null, "0": 3.36, "-1": 4.87}, "formation_energy_with_fermi_level_in_mid_gap_eV": null, "growth_for_these_energies": {"favours_the_defect": "most", "chemical_potentials_from_elements_at_0_K_eV": {"N": -1.03, "Se": -0.15}, "in_equilibrium_with": ["N₂ gas at 1000 K and 1 bar", "solid Cs₂Sn₂Se₅ (structure by analogy)"]}, "unpaired_electrons": {"+2": 1, "+1": 0, "0": 1, "-1": 0}, "capture_of_a_carrier": {"charge_before": -1, "captures": "hole", "zero_phonon_line_eV": 1.51, "relaxation_energy_eV": 0.47, "mean_phonon_energy_meV": 38, "huang_rhys_factor": 12.4, "classical_barrier_to_nonradiative_capture_eV": 0.56, "emission_peak_if_radiative_eV": 1.03, "emission_width_at_300_K_eV": 0.4}}, "structure": {"cell": {"a": 7.13, "b": 7.112, "c": 8.08, "alpha": 93.55, "beta": 115.83, "gamma": 109.27}, "sites": [["Cs", "2i", 0.231, 0.1892, 0.3693], ["Sn", "2i", 0.2236, 0.5143, 0.9271], ["Se", "2i", 0.1851, 0.6228, 0.6148], ["Se", "2i", 0.228, 0.6986, 0.2115], ["Se", "2i", 0.3358, 0.2091, 0.9476]], "relaxed_in": "r²SCAN+rVV10", "starting_structure": "a calculated one from the Materials Project"}, "ground_state": {"method": "r²SCAN+rVV10", "program": "our DFT code", "energy_above_hull_meV_per_atom": 0, "magnetic_order": "none"}, "notes_on_the_results": {"notes": ["Aligned by the mean electrostatic potential, HSE06's valence-band top lies 0.33 eV below r²SCAN+rVV10's, and its conduction-band bottom 0.23 eV above r²SCAN+rVV10's, whose gap is 1.33 eV with the supercell's settings. These values leave out spin–orbit coupling, which hardly changes the ground state's gap. Unless it is said below, a deep level stays put while those edges move, so its depth changes by that edge's shift.", "At a charge of −1, it has 1 Se at 1.86 Å and 1 Sn at 2.06 Å, where Se had 1 Se at 2.40 Å and 1 Sn at 2.61 Å, and lies 0.6 Å off the site. At a charge of 0, with one unpaired electron and 68% of the atoms' spin on one N, it has 1 Se at 1.79 Å and 1 Sn at 2.15 Å, where Se had 1 Se at 2.40 Å and 1 Sn at 2.61 Å, and lies 0.5 Å off the site. At a charge of +2, with one unpaired electron and 67% of the atoms' spin on one N, it has 1 Se at 1.80 Å and 1 Sn at 2.09 Å, where Se had 1 Se at 2.40 Å and 1 Sn at 2.61 Å (of which 1 Se is now 4.56 Å away), and lies 1.4 Å off the site, and 2 Se atoms have moved 0.9 to 1.0 Å off their sites.", "At a charge of +1 it or the atoms near it can rearrange, but the best such structure that was found misses being stable by 0.32 eV where it comes nearest: it has 1 Se at 1.87 Å and 1 Sn at 2.04 Å, where Se had 1 Se at 2.40 Å and 1 Sn at 2.61 Å (of which 1 Se is now 4.02 Å away), and lies 1.0 Å off the site, and 2 Se atoms have moved 0.9 Å off their sites.", "At a charge of −1 the defect can capture a hole from the valence-band top, which frees 1.51 eV. The atoms then move, by 4.9 amu^½ Å in mass-weighted distance, and give 0.47 eV to phonons, so the emission peaks at 1.03 eV. Of that relaxation, 0.13 eV is the correction for the cell's size, mostly for the ions' polarisation beyond it. The motion and its forces are only those within the cell. By the forces that set off that motion, the phonons' mean energy is 38 meV, and so the Huang–Rhys factor is 12. That makes the band 0.32 eV wide at half its height in the cold, and 0.40 eV at 300 K. The two states' parabolas cross 0.56 eV up, which is the classical barrier to capture without light. Any error in HSE06's gap passes into these energies. Stiff modes rule the phonons' mean energy, so the Huang–Rhys factor is a lower bound. The hole is taken from its band's edge, though by this method it first traps itself in this crystal, by 0.16 eV, which would lower the zero-phonon line by as much. In our tests in GaN, this method's emission peaks were 0.15 to 0.9 eV too low.", "The closed shell at a charge of +1 came out unstable beside a stable open one, from whose structure it wasn't started. So a lower form or spin of it may have been missed, and its energy and levels aren't settled. That charge may be the lowest in mid-gap, so the energy there isn't settled.", "These numbers aren't settled, and are only for information. The charges that came out stable are +2, 0 and −1. With the Fermi level at the valence-band top, the formation energy came out at 3.29 eV at a charge of +1. Counted from the valence-band top, the runs put the level (+2/0) at 0.39 eV. In mid-gap the formation energy came out at 3.36 eV."]}, "run_times": {"this_property": ["Our DFT code, r²SCAN single point, 2 runs (10 atoms): 12 s (36 k-points) and 38 s (144 k-points) on 4 vCPUs (Intel Xeon 6975P-C).", "Our DFT code, r²SCAN single point with band energies, 4 runs (10 atoms): from 12 s (36 k-points, bands at 15 k-points) to 54 s (36 k-points, bands at 146 k-points) on 4 vCPUs (Intel Xeon), summing to 2.1 min.", "Our DFT code, HSE06 single point with band energies (10 atoms, 48 k-points, bands at 1 k-point): 1.9 min on 32 vCPUs (AMD EPYC).", "Our DFT code, r²SCAN DFPT Γ-point phonons, permittivity and Born charges with their ground state (10 atoms, 48 k-points, further k-points of its own for the field's response): 4.0 min on 4 vCPUs (AMD EPYC 9R45).", "pydefect, finite-size charge corrections, 20 runs: 2 to 3 s each on 4 vCPUs (AMD EPYC), summing to 49 s.", "Its runs, timed or not, include those on the perfect crystal, and any on an element, but not those behind its hull of competing phases."]}}